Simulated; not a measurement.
{"formula": "BaAgInTe3", "space_group": "P2_1/m", "property": "orbital make-up of the electronic states", "method": {"name": "r²SCAN+rVV10, with Löwdin's projections of the states", "program": "our DFT code", "known_error": "In our tests on 61 crystals, our DFT code and VASP agreed within 0.05 eV on a centre and 1 point on a share nine times in ten, but another choice of orbitals often changes a share by 10 to 60% of itself, and typically moves a centre by 0.1 eV, or by 0.3 for an early metal's d and 0.7 for a metal's p."}, "notes": ["Our DFT code projects the states on free atoms' orbitals, made orthogonal by Löwdin's method, and our own script averages over energy, so counts and shares are approximate.", "A shell's centre is the mean energy of the middle 80% of its filled states, over all its element's atoms, and its marks are the means around their 10% and 90% points. Its count includes its share of the bonds, so a formally empty shell has one too.", "Energies are from the valence-band top, and states are counted down to −12 eV, or −17 for Ba 5p, In 5s, In 5p, Te 5s and Te 5p. A shell may have gaps between its marks, so its centre is a mean and needn't be a level. Weight in a distant band can pull a mark far out, and the centre too.", "The shares of the highest filled and the lowest empty state are means over any states that are degenerate with them. Those within 0.3 eV can differ, since a flatter band nearby can outweigh that state.", "The rest of the states lies in shells that aren't named, such as most elements' outer s, or in no orbital, as between the atoms. Most metals' empty p shells aren't projected on, so their neighbours' counts and shares take in part of that weight.", "The empty d shell of Ba is projected on for the shares, and not for the counts.", "The d shell of Ba is wide enough to take in part of the neighbours' states, so its weight in the filled states can be too high.", "These states are calculated without spin–orbit coupling, which would split Ba 5p, In 5p and Te 5p.", "The remaining notes are on the crystal's structure and ground state.", "r²SCAN+rVV10 puts Cu's and Ag's filled d levels too high, so such a compound's gap is typically 0.6 to 1.1 eV too narrow, and can close.", "With spin–orbit coupling a gap in r²SCAN+rVV10 is usually too narrow, so it needn't be nearer the real one than the gap without."], "structure": {"cell": {"a": 8.819, "b": 4.626, "c": 10.461, "beta": 98.12}, "sites": [["Ag", "2e", 0.086, 0.25, 0.4691], ["Ba", "2e", 0.3681, 0.25, 0.2303], ["In", "2e", 0.2154, 0.25, 0.805], ["Te", "2e", 0.3929, 0.25, 0.6085], ["Te", "2e", 0.697, 0.25, 0.0396], ["Te", "2e", 0.9113, 0.25, 0.6885]], "relaxed_in": "r²SCAN+rVV10", "starting_structure": "a calculated one from the Alexandria database"}, "values": {"filled_shells": {"Ag 4d": {"electrons_per_atom": 9.9, "centre_eV": -4.01, "lower_mark_eV": -4.8, "upper_mark_eV": -2.4}, "Ba 5p": {"electrons_per_atom": 6.0, "centre_eV": -13.47, "lower_mark_eV": -13.6, "upper_mark_eV": -13.0}, "In 5s": {"electrons_per_atom": 1.1, "centre_eV": -6.2, "lower_mark_eV": -11.2, "upper_mark_eV": -3.7}, "In 5p": {"electrons_per_atom": 1.8, "centre_eV": null, "lower_mark_eV": null, "upper_mark_eV": -1.7}, "Te 5s": {"electrons_per_atom": 1.8, "centre_eV": -10.79, "lower_mark_eV": -11.6, "upper_mark_eV": -8.1}, "Te 5p": {"electrons_per_atom": 4.8, "centre_eV": -2.17, "lower_mark_eV": -4.7, "upper_mark_eV": -0.7}}, "shares_within_0.3_eV_of_the_valence_band_top_percent": {"Te 5p": 84, "Ag 4d": 6, "Ba 5d": 5, "In 5p": 1, "the rest": 2}, "shares_within_0.3_eV_of_the_conduction_band_bottom_percent": {"In 5s": 30, "Te 5p": 29, "Ba 5d": 13, "Te 5s": 11, "In 5p": 10, "Ag 4d": 1, "the rest": 6}, "shares_of_the_highest_filled_state_percent": {"Te 5p": 88, "Ag 4d": 8, "Ba 5d": 1, "In 5p": 1, "the rest": 2}, "shares_of_the_lowest_empty_state_percent": {"In 5s": 32, "Te 5p": 22, "Te 5s": 15, "Ba 5d": 13, "In 5p": 7, "Ag 4d": 1, "the rest": 10}}, "ground_state": {"method": "r²SCAN+rVV10", "program": "our DFT code", "energy_above_hull_meV_per_atom": 55, "magnetic_order": "none"}, "notes_on_the_results": {"notes": ["Part of In 5p lies far down, among the s bands, which pull its lower mark down to −11.0 eV, and can pull its centre too, which comes out at −4.71 eV, so neither is given as a value.", "The highest energy at which Ba 5p holds most of the states is −13.29 eV, and the next band begins 1.50 eV above that."]}, "run_times": {"this_property": ["Our DFT code, r²SCAN+rVV10 single point with density of states, 2 runs (12 atoms, 84 k-points, 504-point k-mesh for the density of states): 48 to 51 s each on 16 vCPUs (AMD EPYC).", "Of these, the runs added for the analysis of the shells (methods run: r²SCAN+rVV10) used 14 vCPU-minutes.", "Of these, the runs added for the analysis of the band edges (methods run: r²SCAN+rVV10) used 13 vCPU-minutes.", "A calculation may also rest on runs that weren't added for it."]}}